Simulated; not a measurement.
{"formula": "Fr2FeF6", "space_group": "I4/mmm", "property": "magnetic ordering temperature, exchange couplings and magnons", "method": {"name": "r²SCAN+U (U = 2.5 eV on Fe) fit to collinear orders' energies, with a classical Monte Carlo", "program": "The DFT code and UppASD 6.0.2", "known_error": "On oxides and fluorides with a U it was mostly too low, and came within a quarter of the measured ordering temperature for 7 of 9 in our first test but only 1 of 11 in a second, where it gave 0.1 to 2 times the measured one, and it was far too high for a ferromagnetic iodide."}, "notes": ["These values belong to the calculated collinear order, which may well not be the real one, and another order would have others.", "The couplings are from the energies of collinear orders, with the relaxed crystal held. 14 runs were made, in cells of up to 36 atoms. The k-meshes have 27 to 63 points.", "The Curie–Weiss temperature is much rougher than an ordering temperature, and can have the wrong sign where couplings compete.", "A coupling's neighbours are the number of such pairs that an atom of its first site has, on average.", "With the same couplings, quantum spins S would have mean-field and Curie–Weiss temperatures (S + 1)/S times as large as these classical ones.", "With a U the couplings and magnons may still be too strong. Classical spins order too low, which can hide that in the temperature.", "The values leave out spin–orbit coupling.", "The remaining notes are on the crystal's structure and ground state.", "Nearly all the compounds of Fr from which the hull is built are copies of like elements' compounds, so a missing competing phase is likelier than usual.", "In our tests on five chlorides and bromides, the gap in r²SCAN with a U was up to 1.5 eV too narrow. We have tested no fluoride, whose gap may be several eV too narrow.", "r²SCAN+U can choose the wrong magnetic order, or give one to a crystal that really has none.", "With a U, an order of the d orbitals can distort a crystal far more than it really does."], "caution": "Some of these results are doubtful; see the notes after them.", "values": {"curie_temperature_K": 0.79, "mean_field_temperature_K": 1.2, "curie_weiss_temperature_K": 1.2, "model_keeps_the_order": true, "magnon_bandwidth_meV": 0.46, "spin_wave_stiffness_meV_Å2": 0.75, "exchange_stiffness_pJ_per_m": 0.01, "mean_spins_with_what_they_induce_μB": {"Fe": 4.0}, "chief_couplings": [{"pair": "Fe–Fe", "distance_Å": 6.42, "neighbours": 8, "J_meV": 0.06}, {"pair": "Fe–Fe", "distance_Å": 6.64, "neighbours": 4, "J_meV": -0.04}]}, "structure": {"cell": {"a": 6.638, "c": 8.746}, "sites": [["Fr", "4d", 0, 0.5, 0.25], ["Fe", "2a", 0, 0, 0], ["F", "4e", 0, 0, 0.2023], ["F", "8h", 0.2007, 0.2007, 0]], "relaxed_in": "r²SCAN+U (U = 2.5 eV on Fe)", "starting_structure": "a guess, made by putting other elements into another crystal's structure, with its cell estimated from like compounds, by learned potentials and a fit to DFT's volumes"}, "ground_state": {"method": "r²SCAN+U", "program": "dft", "energy_above_hull_meV_per_atom": 0, "magnetic_order": "ferromagnetic", "kind_of_order_is_decided_in_this_method": false}, "notes_on_the_results": {"notes": ["They are fitted to E = −Σ J e·e over pairs of unit vectors, so a positive J favours parallel spins. There are 4 couplings, out to 9.4 Å, which take in those of longer bonds. Of the couplings, 2 are too small to tell from none, and taken as none. The fit misses the energies by 0.00 meV per spin, where those energies span 0.46 meV per spin.", "All of one atom's couplings add up to: Fe +0.31 meV.", "In the model this order is stable against every small turn, so no spiral, canting or other order lies lower.", "Couplings that oppose this order cancel 32% of those that favour it. The Monte Carlo's figure is sensitive to errors in that share.", "The magnons are from linear spin-wave theory without anisotropy. Their stiffness is the geometric mean of three principal values that run from 0.44 to 2.2 meV Å².", "The remaining notes are on the crystal's structure and ground state.", "The crystal's relaxation began in space group Fm-3m with 9 atoms in the primitive cell, and didn't keep that symmetry.", "The magnetic order is undecided, since the lowest states are too close to rank with confidence."]}, "run_times": {"this_property": ["r²SCAN+U single point, 10 runs (spin-polarised): from 27 s (18 atoms, 63 k-points) to 2.8 min (36 atoms, 36 k-points) on 16 vCPUs (Intel Xeon), summing to 12 min.", "r²SCAN+U single point, 4 runs (18 atoms, spin-polarised): from 56 s to 91 s (both of those: 63 k-points) on 4 vCPUs (Intel Xeon), summing to 5.0 min.", "UppASD, classical Heisenberg Monte Carlo temperature scan with the model's ground state and spin waves (1 spin and 6 couplings per cell, supercells of some thousands of spins): 18 s on 16 vCPUs (AMD EPYC).", "Together these used 3.7 vCPU-hours."]}}